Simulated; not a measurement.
{"formula": "Na4H3Cl", "space_group": "R-3m", "property": "Bader charges", "method": {"name": "r²SCAN, with Bader's analysis of the density", "program": "our DFT code", "known_error": "In our tests on over 100 crystals, our DFT code's and VASP's mean charges of an element differed by 0.01 e in the median, and by about 0.3 e at most, in perchlorates, where our DFT code's match a calculation with all the electrons."}, "notes": ["A Bader charge is not an oxidation state: in a salt it's usually smaller, and in an alloy it also counts how the atoms share the space.", "Our own script averages the atoms' charges, and gives any maximum of the density on a bond between two like atoms of a non-metal or metalloid to those atoms.", "The remaining notes are on the crystal's structure and ground state.", "The gap in r²SCAN is typically 20 to 30% too narrow, by our tests."], "structure": {"cell": {"a": 3.584, "c": 35.021}, "sites": [["Na", "6c", 0, 0, 0.1168], ["Na", "6c", 0, 0, 0.3721], ["H", "3a", 0, 0, 0], ["H", "6c", 0, 0, 0.2557], ["Cl", "3b", 0, 0, 0.5]], "relaxed_in": "r²SCAN", "starting_structure": "a calculated one from the Alexandria database"}, "values": {"mean_charges_e": {"Na": 0.84, "H": -0.83, "Cl": -0.88}, "mean_basin_volumes_Å3": {"Na": 9.9, "H": 19.8, "Cl": 30.9}}, "ground_state": {"method": "r²SCAN", "program": "our DFT code", "energy_above_hull_meV_per_atom": 33, "magnetic_order": "none"}, "run_times": {"this_property": ["Our DFT code, r²SCAN single point with Bader charges (8 atoms, 432 k-points): 7 s on 4 vCPUs (Intel Xeon)."]}}